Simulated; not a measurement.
{"formula": "SrSc4Zn5", "space_group": "P4/mmm", "property": "relaxed structure and formation energy", "method": {"name": "r²SCAN", "program": "dft", "known_error": "On alloys and other crystals with few anions or none in our tests, it missed measured formation enthalpies by 0.05 eV per atom and volumes by 1.5% on average. Its competing phases and elements may have used any of our builds. Put on one zero, their energies agreed within 0.13 meV per atom in nine of ten, but about one magnetic run in fifty ended in another state."}, "notes": ["The hull is built from a list of measured and predicted phases of these elements, in the same method. Most of those were relaxed by a learned potential and then loosely by DFT, which in a few left the potential's cell as it was.", "In our tests the cohesive energies of 22 transition metals missed by 0.4 eV per atom on average, and a compound carries its elements' errors in proportion.", "The states at the Fermi level are averaged over about 0.1 eV.", "A label such as Sc1 counts that element's sites, in the structure's order.", "The formation energy is relative to fcc Sr (ferromagnetic in r²SCAN, unlike the real metal; the moments lower that metal by about 8 meV per Sr atom), hcp Sc (ferromagnetic in r²SCAN, unlike the real metal; the moments lower that metal by about 40 meV per Sc atom) and hcp Zn.", "Our list of phases has no other structure of this formula, so none was compared."], "structure": {"cell": {"a": 3.422, "c": 17.175}, "sites": [["Sr", "1a", 0, 0, 0], ["Sc", "2g", 0, 0, 0.2164], ["Sc", "2g", 0, 0, 0.4059], ["Zn", "1d", 0.5, 0.5, 0.5], ["Zn", "2h", 0.5, 0.5, 0.1315], ["Zn", "2h", 0.5, 0.5, 0.3102]], "relaxed_in": "r²SCAN", "before_relaxation": {"source": "a guess, made by putting other elements into a structure that a learned potential had relaxed, and scaling its cell", "space_group": "P4/mmm", "cell": {"a": 3.467, "c": 17.379}, "sites": [["Sr", "1a", 0, 0, 0], ["Sc", "2g", 0, 0, 0.2105], ["Sc", "2g", 0, 0, 0.4035], ["Zn", "1d", 0.5, 0.5, 0.5], ["Zn", "2h", 0.5, 0.5, 0.1197], ["Zn", "2h", 0.5, 0.5, 0.3069]]}}, "values": {"formation_energy_eV_per_atom": -0.331, "energy_above_hull_meV_per_atom": 43, "cohesive_energy_eV_per_atom": 2.86, "band_gap_eV": 0.0, "states_at_fermi_level_per_eV_per_atom": 0.69, "unenhanced_sommerfeld_coefficient_mJ_per_K2_per_mol_of_atoms": 1.63, "density_g_per_cm3": 4.91, "volume_Å3_per_atom": 20.11, "magnetic_order": "none", "dimensions_of_bonding": 3, "is_polar": false, "nearest_neighbours_Å": {"Sc–Zn": 2.83, "Sr–Zn": 3.31}, "neighbours": {"Sr": "8 Zn at 3.31 Å and 4 Sr at 3.42 Å", "Sc1": "8 Zn (4 at 2.83 and 4 at 2.91 Å) and 5 Sc (1 at 3.25 and 4 at 3.42 Å)", "Sc2": "8 Zn (4 at 2.91 and 4 at 2.93 Å) and 6 Sc (1 at 3.23, 1 at 3.25 and 4 at 3.42 Å)", "Zn1": "8 Sc at 2.91 Å and 2 Zn at 3.26 Å", "Zn2": "4 Sc at 2.83 Å, 1 Zn at 3.07 Å and 4 Sr at 3.31 Å", "Zn3": "8 Sc (4 at 2.91 and 4 at 2.93 Å) and 2 Zn at 3.07 and 3.26 Å"}, "shortest_distances_of_other_pairs_Å": {"Sr–Sc": 3.72}, "lowest_mixture_of_other_formulas": [{"formula": "ScZn", "space_group": "Pm-3m", "share_of_atoms": 0.733, "formation_energy_eV_per_atom": -0.407, "structure_is_from": "the Materials Project"}, {"formula": "SrScZn4", "space_group": "P6/mmm", "share_of_atoms": 0.2, "formation_energy_eV_per_atom": -0.378, "structure_is_by_analogy": true}, {"formula": "Sr", "share_of_atoms": 0.067}], "energy_above_that_mixture_meV_per_atom": 43}, "notes_on_the_results": {"notes": ["DFT reaches this structure both by itself and after a learned potential has taken the relaxation's first steps. No distortion of lower symmetry was looked for, except any that an order of spins or orbitals brings, so the crystal may be unstable against one.", "No lower state came from starting with parallel or opposed spins."]}, "run_times": {"relaxation_and_ground_state": ["The learned potential PET-MAD, first guess at the structure, which DFT may not use (10 atoms): 11 s on 4 vCPUs (AMD EPYC).", "r²SCAN single point, 12 runs: from 9 s (10 atoms, 162 k-points, light settings) to 28 s (10 atoms, 162 k-points, spin-polarised, light settings) on 4 vCPUs (AMD EPYC), summing to 3.9 min.", "r²SCAN single point (20 atoms, 100 k-points, spin-polarised, light settings): 9 s on 16 vCPUs (AMD EPYC).", "r²SCAN relaxation (10 atoms, 256 k-points, 4 steps): 11 s on 16 vCPUs (AMD EPYC).", "r²SCAN relaxation (10 atoms, 64 k-points, 5 steps): 14 s on 4 vCPUs (AMD EPYC).", "r²SCAN single point with band energies (10 atoms, 256 k-points, bands at 126 k-points): 8 s on 16 vCPUs (AMD EPYC).", "Together these used 25 vCPU-minutes."]}}